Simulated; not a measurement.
{"formula": "DyNiSb", "space_group": "F-43m", "property": "the band gap in LAK, TASK, mTASK or HLE17, semilocal stand-ins for a hybrid", "method": {"name": "a meta-GGA made for gaps, starting from the crystal as relaxed in r²SCAN", "program": "VASP 6.6.1", "settings": {"functional": "mTASK"}, "run_in": "mTASK", "in_general": "Each meta-GGA is self-consistent on the ground state's structure and magnetic order, without spin–orbit coupling. In our tests against measured gaps, mean errors for s–p semiconductors and wide-gap insulators were: TASK +0.1 and −0.5 eV, mTASK +0.4 and +0.5, LAK −0.2 and −2.4, HLE17 −0.3 and −1.7, and r²SCAN −0.6 and −2.5. All were low for oxides with empty d shells, and TASK averaged −0.7 in oxides and fluorides. VASP gives the levels, and our own scripts find the band edges. Any check in GPAW calls Libxc through a wrapper of our own for LAK and HLE17, and makes some of its PAW files afresh.", "caveats": ["Our PAW files hold the 4f electrons of Dy in the core, as those of a trivalent ion, so its 4f moments and levels are left out unless a method treats that shell by name."]}, "structure": {"cell": {"a": 6.309}, "sites": [["Dy", "4a", 0, 0, 0], ["Ni", "4c", 0.25, 0.25, 0.25], ["Sb", "4b", 0.5, 0.5, 0.5]], "relaxed_in": "r²SCAN", "starting_structure": "a measured one from the Crystallography Open Database"}, "values": {"band_gap_in_mTASK_in_eV": 0.59, "excess_of_the_least_direct_gap_over_the_band_gap_in_mTASK_in_eV": 0.9}, "notes_on_the_results": {"notes": ["Band gap in mTASK, by VASP, on the structure that r²SCAN gave: 0.59 eV, indirect, from Γ to X. The least direct gap is 1.49 eV, at a point near k = (0.13, 0.05, 0). Here k is in the reciprocal axes of the conventional cell.", "Band gap in r²SCAN itself, by our DFT code in the ground state: 0.42 eV, indirect, from Γ to X."]}, "run_times": {"this_calculation": ["VASP, mTASK ground state and band-edge search (3 atoms, 7×7×7 k-mesh): 3.0 min on 16 vCPUs (AMD EPYC)."]}}